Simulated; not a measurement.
{"formula": "Cr2P3", "space_group": "C2/m", "property": "magnetic ground state among collinear orders", "method": {"name": "r²SCAN", "program": "dft", "known_error": "On metals of V to Ni other than oxides and halides in our tests, it told rightly whether a magnet has a net moment or is an antiferromagnet in 82 of 96, made strong magnets' net moments 14% too large on average, and gave moments to 13 of 22 that have no magnetic order. Its competing phases and elements may have used any of our builds. Put on one zero, their energies agreed within 0.13 meV per atom in nine of ten, but about one magnetic run in fifty ended in another state."}, "notes": ["The moments are spins alone, and a site's is that within a sphere whose radius is about 0.4 of its atom's shortest bond.", "A label such as Cr1 counts that element's sites, in the structure's order.", "r²SCAN puts the magnetic metals Cr, Fe and Co too low in energy beside many of their compounds, so one that has been made can seem unstable, most of all where that element is among its competing phases.", "Plain r²SCAN's moments in the antiferromagnetic metals that we tested were about right where the measured ones are large, but 1 to 2 μB too high where those are about 2 μB or less. Plain r²SCAN also gives moments, small or large, to many metals that have no magnetic order."], "caution": "Some of these results are doubtful; see the notes after them.", "values": {"magnetic_order": "antiferromagnetic", "kind_of_order_is_decided_in_this_method": true, "net_moment_μB_per_formula_unit": 0.0, "site_moments_μB": {"Cr1": [2.25, -2.25], "Cr2": [1.99, -1.99], "P1": [0.17, -0.17], "P2": [0.15, -0.15]}, "list_of_orders": [{"order": "the ground state's order (spins opposed in all of the Cr1–Cr2 pairs at 2.85 Å, none of the Cr2–Cr2 pairs at 2.96 Å, all of the Cr1–Cr1 pairs at 3.02 Å and none of the Cr1–Cr2 pairs at 4.19 Å)", "energy_meV_per_magnetic_atom": -96}, {"order": "spins opposed in all of the Cr1–Cr2 pairs at 2.85 Å, all of the Cr2–Cr2 pairs at 2.96 Å, all of the Cr1–Cr1 pairs at 3.02 Å and all of the Cr1–Cr2 pairs at 4.19 Å", "energy_meV_per_magnetic_atom": -50}, {"order": "spins opposed in all of the Cr1–Cr2 pairs at 2.85 Å, all of the Cr2–Cr2 pairs at 2.96 Å, all of the Cr1–Cr1 pairs at 3.02 Å and none of the Cr1–Cr2 pairs at 4.19 Å", "energy_meV_per_magnetic_atom": -28}, {"order": "parallel spins", "energy_meV_per_magnetic_atom": 0}]}, "structure": {"cell": {"a": 11.786, "b": 3.417, "c": 8.638, "beta": 123.06}, "sites": [["Cr", "4i", 0.1353, 0, 0.3539], ["Cr", "4i", 0.2441, 0, 0.1367], ["P", "4i", 0.1024, 0, 0.8178], ["P", "4i", 0.3799, 0, 0.4652], ["P", "4i", 0.4, 0, 0.8695]], "relaxed_in": "r²SCAN", "starting_structure": "a guess, made by putting other elements into a known structure and scaling its cell"}, "ground_state": {"method": "r²SCAN", "program": "dft", "energy_above_hull_meV_per_atom": 115}, "notes_on_the_results": {"notes": ["By their coarse meshes of k-points, the list's energies can be several meV off.", "Started from a learned potential's guess instead, DFT relaxes the crystal into another form, with space group C2/m and 13.35 Å³ per atom, which is 16 meV per atom lower, and which the energy above the hull doesn't count. That form is antiferromagnetic, with moments of up to 1.24 μB within atomic spheres.", "Spins are opposed in all of the Cr1–Cr2 pairs at 2.79 Å and in none of the Cr2–Cr2 pairs at 2.98 Å.", "This is the lowest state found from 37 collinear starts. The list's distances and energies, per Cr, are from rougher runs with fewer k-points, on the structure relaxed from parallel spins. With the two compared states relaxed and with the full k-points, this state lies 112 meV per Cr below parallel spins. The list leaves out further states, from −19.3 up."]}}